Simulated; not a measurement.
{"formula": "BaNiUS3", "space_group": "Cmcm", "property": "orbital make-up of the electronic states", "method": {"name": "r²SCAN, with Löwdin's projections of the states", "program": "our DFT code", "known_error": "In our tests on 61 crystals, our DFT code and VASP agreed within 0.05 eV on a centre and 1 point on a share nine times in ten, but another choice of orbitals often changes a share by 10 to 60% of itself, and typically moves a centre by 0.1 eV, or by 0.3 for an early metal's d and 0.7 for a metal's p."}, "notes": ["Our DFT code projects the states on free atoms' orbitals, made orthogonal by Löwdin's method, and our own script averages over energy, so counts and shares are approximate.", "A shell's centre is the mean energy of the middle 80% of its filled states, over all its element's atoms, and its marks are the means around their 10% and 90% points. Its count includes its share of the bonds, so a formally empty shell has one too.", "Energies are from the valence-band top, and states are counted down to −12 eV, or −17 for Ba 5p, U 6d and S 3p. A shell may have gaps between its marks, so its centre is a mean and needn't be a level. Weight in a distant band can pull a mark far out, and the centre too.", "In reality the 5f states of U are much changed by spin–orbit coupling and by correlation, which are left out, so their figures are only a rough guide.", "The shares of the highest filled and the lowest empty state are means over any states that are degenerate with them. Those within 0.3 eV can differ, since a flatter band nearby can outweigh that state.", "The rest of the states lies in shells that aren't named, such as most elements' outer s, or in no orbital, as between the atoms. Most metals' empty p shells aren't projected on, so their neighbours' counts and shares take in part of that weight.", "The empty d shell of Ba is projected on for the shares, and not for the counts.", "The d shells of Ba and U are wide enough to take in part of the neighbours' states, so their weight in the filled states can be too high.", "These states are calculated without spin–orbit coupling, which would split Ba 5p.", "The remaining notes are on the crystal's structure and ground state.", "A partly filled 5f shell has several states in r²SCAN, and a calculation can end in one that is up to 0.1 eV per atom above the lowest, with another gap and another ranking of the magnetic orders.", "The ground state's moments on uranium are the spins alone, without the orbital moments that spin–orbit coupling brings. The real moments on uranium, and their order, may be quite different, or they may vanish.", "r²SCAN puts the filled 5f levels of uranium too high and the empty ones too low, so the real gap may be much wider than r²SCAN's.", "The ground state's two gaps alone don't show whether spin–orbit coupling has inverted the bands.", "r²SCAN can choose the wrong magnetic order, or give one to a crystal that really has none."], "caution": "The crystal's structure or ground state is in some doubt; see the notes after the results.", "values": {"filled_shells": {"Ba 5p": {"electrons_per_atom": 6.0, "centre_eV": -13.9, "lower_mark_eV": -14.8, "upper_mark_eV": -12.9}, "Ni 3d": {"electrons_per_atom": 8.9, "centre_eV": -1.53, "lower_mark_eV": -4.0, "upper_mark_eV": -0.7}, "U 6d": {"electrons_per_atom": 2.6, "centre_eV": null, "lower_mark_eV": null, "upper_mark_eV": -1.3}, "U 5f": {"electrons_per_atom": 3.0, "centre_eV": -0.96, "lower_mark_eV": -3.6, "upper_mark_eV": -0.4}, "S 3p": {"electrons_per_atom": 4.7, "centre_eV": -4.26, "lower_mark_eV": -5.6, "upper_mark_eV": -2.5}}, "shares_within_0.3_eV_of_the_valence_band_top_percent": {"U 5f": 49, "Ni 3d": 30, "S 3p": 11, "Ba 5d": 5, "U 6d": 2, "the rest": 4}, "shares_within_0.3_eV_of_the_conduction_band_bottom_percent": {"U 5f": 66, "Ni 3d": 13, "S 3p": 7, "U 6d": 6, "Ba 5d": 5, "the rest": 2}, "shares_of_the_highest_filled_state_percent": {"U 5f": 42, "Ni 3d": 32, "S 3p": 17, "Ba 5d": 2, "the rest": 6}, "shares_of_the_lowest_empty_state_percent": {"U 5f": 44, "Ni 3d": 19, "U 6d": 16, "Ba 5d": 13, "S 3p": 4, "the rest": 3}, "other_spins_edge_below_the_valence_band_top_eV": 0.46, "other_spins_edge_above_the_conduction_band_bottom_eV": 0.23, "top_and_bottom_have_opposite_spins": false}, "structure": {"cell": {"a": 3.964, "b": 13.505, "c": 10.217}, "sites": [["Ba", "4c", 0, 0.2599, 0.25], ["Ni", "4c", 0, 0.53, 0.25], ["U", "4a", 0, 0, 0], ["S", "4c", 0, 0.9391, 0.25], ["S", "8f", 0, 0.3684, 0.571]], "relaxed_in": "r²SCAN", "starting_structure": "a calculated one from the Alexandria database"}, "ground_state": {"method": "r²SCAN", "program": "our DFT code", "energy_above_hull_meV_per_atom": 0, "magnetic_order": "ferrimagnetic", "kind_of_order_is_decided_in_this_method": false}, "notes_on_the_results": {"notes": ["Part of U 6d lies far down, among the s bands, which pull its lower mark down to −13.9 eV, and can pull its centre too, which comes out at −5.32 eV, so neither is given as a value.", "The highest energy at which Ba 5p holds most of the states is −13.54 eV, with no empty range between that and the next filled states.", "The remaining notes are on the crystal's structure and ground state.", "The magnetic order is undecided, since the lowest states are too close to rank with confidence.", "The gap depends on the order: in r²SCAN and on the same k-points, another state, with opposed spins and no net moment, has a gap that is 0.19 eV wider."]}, "run_times": {"this_property": ["Our DFT code, r²SCAN single point with density of states, 2 runs (12 atoms, 192 k-points, 1,350-point k-mesh for the density of states, spin-polarised): 2.7 to 3.0 min each on 16 vCPUs (Intel Xeon).", "Of these, the runs added for the analysis of the shells (methods run: r²SCAN) used 44 vCPU-minutes.", "Of these, the runs added for the analysis of the band edges (methods run: r²SCAN) used 49 vCPU-minutes.", "A calculation may also rest on runs that weren't added for it."]}}